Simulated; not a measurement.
{"film": "amorphous In–Ga–Zn oxide (In:Ga:Zn = 1:1:4)", "defect": "one added H", "method": "Plane-wave PAW DFT in VASP 6.6.1, with the potentials In_d, Ga_d_GW, Zn, O and H, at 450 eV, in a periodic amorphous cell of about 72 metal atoms, made self-consistent at the one k-point (¼, ¼, ¼). Each run begins with a rough one in PBEsol, which in a charged cell gives a BRMIX warning, as it starts from neutral atoms. Every run is a single point at a structure that r²SCAN relaxed in our DFT code, in a cell that a learned potential had quenched. A defect's structure is a minimum from a search about one site. It needn't be the lowest there, nor its charge the stable one. The cell has one defect for about 100 O, and a uniform background cancels any charge. Its O are matched to the perfect film's by the least movement, which also names any vacant site, and a distance from the defect is from the nearest of that site and its H. r²SCAN and LAK are meta-GGAs, and HSE06 is a screened hybrid. A quadrupole coupling, as NMR sees it, is C_Q = eQV_zz/h, where V_zz is the largest principal value in size of the electric field gradient at the nucleus, with the atoms at rest and no spin. η is that tensor's asymmetry, from 0 to 1, and near 1 the sign of C_Q means little. Q is 2.85783 for ²H, −25.58 for ¹⁷O, 772 for ¹¹⁵In, 107 for ⁷¹Ga and 122 for ⁶⁷Zn, in mb (Pyykkö, Mol. Phys. 116, 1328, 2018), the last good to 8%. The cores are frozen, so their polarisation is left out. The atoms described are any H, any hydroxyl's O, the nearest metal to any H on metal and, where electrons are trapped, the nearby metal or pair of metals whose spheres gain most s electrons in r²SCAN. Beside an H, those must also match the metals that hold the electrons in our DFT code. If that leaves no O or no metal, the most changed one is added, which is that within 4 Å whose 1s level the defect moves most, up or down. In, Ga and Zn count as bonded to O within 2.65, 2.35 and 2.5 Å, and to H within 2.45, 2.2 and 2.25, and H to O within 1.3.", "film's_making": "The film is modelled by 6 cubic, periodic and stoichiometric cells of 156 atoms, with no surface and no hydrogen of their own. A learned potential cooled each from a melt, at 10 K/ps from 1,900 to 700 K, at no pressure. 2 more of this film's cells were dropped for beginning to crystallise. r²SCAN relaxed the cells to zero pressure, though a cube keeps a shear stress of about 1 GPa, and aged them: it put a vacancy (neutral, and +2) or a proton at each O, or a hydride beside each metal atom, relaxed, undid that and relaxed again, and kept any form that was over 0.04 eV lower with no O–O or metal–metal bond. A wider search can still find lower ones. A sputtered or ALD film isn't made so, and its structure may differ.", "known_errors": "Against PySCF's r²SCAN with all electrons in 11 small molecules, the gradients at In, Ga and Zn were on average 10 to 12% too small with the usual potentials, and 2 to 4% with semicore ones, which free the next s and p shells. With either they were about 4% too small at O, and 3% too large at H. In four cells of amorphous InGaZnO₄, semicore potentials raised In's by 10%, Ga's by 9% and Zn's by 4%. No value here is corrected for that. In five defects' cells with the usual potentials, a cutoff of 600 eV or four k-points moved an element's in r²SCAN by under 1% on average. No larger cell was tried, and no second code has repeated a film.", "lab_check": "Against seven measured couplings of Zn, Ga and O in crystalline oxides and hydroxides, r²SCAN's median miss was 20%, which misses our bar of 15%, LAK's 20% and HSE06's 18%. r²SCAN's were 20 to 26% too small at three Ga, 43% at the one Zn, and up to 17% too large at three O. With semicore potentials, which we tried afterwards, its median miss was 18%. We found none at In or H, or in a film.", "series": "Quadrupole couplings: added H atoms in amorphous In–Ga–Zn oxide (In:Ga:Zn = 1:1:4)", "cell": {"name": "cell 5, site 79", "atoms_with_no_defect": "In12 Ga12 Zn48 O84", "side_Å": 12.55, "film's_density_g/cm³": 5.7}, "charge": "−1", "hydrogen_is": "H on metal", "atoms_within_4_Å_of_the_defect_or_described_below,_by_their_numbers_in_this_cell,_xyz_in_Å": "H 156: 0.00 0.00 0.00; Zn 31: 0.25 1.20 1.09; Zn 42: -0.71 -1.47 0.72; O 136: -1.88 -1.22 -1.21; Zn 52: -0.22 -1.30 -2.33; O 79: -1.50 -0.31 2.22; O 125: 0.63 2.64 -0.30; O 134: 0.39 -2.58 -0.84; O 109: 2.13 0.67 1.61; Zn 27: 0.30 2.00 -2.15; O 143: 1.22 -2.11 1.85; O 137: 0.63 0.27 -3.04; Ga 18: -2.69 0.39 -1.58; O 129: -1.68 1.82 -2.08; Zn 44: 2.01 -2.75 0.15; O 154: -0.52 2.11 2.70; Ga 14: 2.19 -0.84 2.68; Zn 59: -3.28 0.17 1.65; O 115: -1.47 -3.03 1.79; O 142: -3.75 0.79 -0.10; Zn 61: -1.15 3.67 -0.15; Zn 58: -0.52 0.32 3.90", "about_this_form": ["This form came from a search for H on metal, which usually isn't the lowest at this charge: in r²SCAN a hydroxyl beside a metal–metal bond is often lower."], "nuclei": [{"nucleus": "²H of atom 156", "is": "an H on metal", "neighbours_(and_how_many_O_each_metal_has)": "Zn at 1.64 Å (3 O), Zn at 1.78 Å (5 O); nearest O at 2.54 and 2.69 Å", "C_Q_MHz": {"r²SCAN": 0.051, "LAK": 0.053, "HSE06": 0.052}, "η": {"r²SCAN": 0.62, "LAK": 0.62, "HSE06": 0.64}}, {"nucleus": "¹⁷O of atom 79", "is": "the most changed O within 4 Å", "neighbours_(and_how_many_O_each_metal_has)": "Zn at 1.93 Å (4 O), Zn at 2.04 Å (5 O), Zn at 2.05 Å (5 O), Zn at 2.14 Å (5 O)", "from_the_defect_Å": 2.7, "in_the_perfect_film": "Zn at 1.90 Å (5 O), Zn at 1.90 Å (4 O), Zn at 1.94 Å (4 O)", "moved_from_there_Å": 0.91, "in_the_perfect_film_in_r²SCAN": {"C_Q_MHz": 3.64, "η": 0.68}, "C_Q_MHz": {"r²SCAN": 2.72, "LAK": 2.67, "HSE06": 2.75}, "η": {"r²SCAN": 0.72, "LAK": 0.73, "HSE06": 0.78}}, {"nucleus": "⁶⁷Zn of atom 31", "is": "the nearest metal to an H on metal", "neighbours": "O at 2.00, 2.02 and 2.03 Å; H at 1.64 Å; nearest metal Zn at 2.86 Å", "from_the_defect_Å": 1.64, "in_the_perfect_film": "O at 1.90, 1.97, 2.01 and 2.06 Å; nearest metal Zn at 3.04 Å", "moved_from_there_Å": 0.19, "in_the_perfect_film_in_r²SCAN": {"C_Q_MHz": -20.5, "η": 0.44}, "C_Q_MHz": {"r²SCAN": -18.2, "LAK": -18.8, "HSE06": -19.4}, "η": {"r²SCAN": 0.33, "LAK": 0.33, "HSE06": 0.31}}], "other_atoms_within_4_Å": {"columns": "the atom (and its neighbours), its distance from the defect in Å, C_Q in MHz in the perfect film in r²SCAN, the same here in r²SCAN, LAK and HSE06, and η here in r²SCAN", "rows": ["Zn 42 (5 O and 1 H, was 5 O) 1.78 28.4 21.0 21.8 22.0 0.33", "O 136 (GaZn3) 2.54 -2.98 -2.75 -2.69 -2.81 0.47", "Zn 52 (4 O, was 5 O) 2.68 -20.9 -22.8 -23.1 -23.9 0.34", "O 125 (InZn3) 2.73 2.66 2.61 2.52 2.65 0.81", "O 134 (GaZn3) 2.74 -2.68 -2.79 -2.69 -2.91 0.84", "O 109 (InGaZn) 2.75 4.56 4.26 3.88 4.48 0.58", "Zn 27 (4 O) 2.95 -11.1 -14.1 -14.2 -14.6 0.66", "O 143 (GaZn3) 3.06 3.70 3.21 3.02 3.30 0.61", "O 137 (Zn4) 3.11 -2.28 -2.77 -2.61 -2.82 0.49", "Ga 18 (4 O) 3.15 10.7 -10.7 -10.8 -11.1 0.81", "O 129 (InGaZn) 3.24 4.90 4.77 4.45 5.00 0.57", "Zn 44 (4 O) 3.41 -21.7 -22.1 -22.3 -22.9 0.80", "O 154 (Zn4) 3.47 1.14 1.64 1.55 1.74 0.88", "Ga 14 (4 O) 3.56 -14.6 -11.8 -11.9 -12.4 0.39", "Zn 59 (4 O) 3.68 23.0 18.5 18.9 19.2 0.91", "O 115 (Zn4) 3.81 -1.71 1.92 1.87 1.92 0.74", "O 142 (InGaZn) 3.84 3.62 4.10 3.85 4.22 0.48", "Zn 61 (4 O) 3.84 -18.9 -19.7 -20.0 -20.7 0.34", "Zn 58 (5 O, was 4 O) 3.95 -15.3 16.2 16.6 16.3 0.54"]}, "run_times": ["r²SCAN ground state, with core levels and field gradients, in VASP, 2 runs (156 to 157 atoms): 539 to 602 s each on 16 vCPUs (AMD EPYC).", "LAK ground state, with core levels and field gradients, in VASP (157 atoms): 642 s on 16 vCPUs (Intel Xeon).", "HSE06 ground state, with core levels and field gradients, in VASP (157 atoms): 2,521 s on 16 vCPUs (Intel Xeon)."]}